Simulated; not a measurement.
{"formula": "Ag2HgGeTeSe3", "space_group": "Cm", "property": "orbital make-up of the electronic states", "method": {"name": "r²SCAN+rVV10, with Löwdin's projections of the states", "program": "our DFT code", "known_error": "In our tests on 61 crystals, our DFT code and VASP agreed within 0.05 eV on a centre and 1 point on a share nine times in ten, but another choice of orbitals often changes a share by 10 to 60% of itself, and typically moves a centre by 0.1 eV, or by 0.3 for an early metal's d and 0.7 for a metal's p."}, "notes": ["Our DFT code projects the states on free atoms' orbitals, made orthogonal by Löwdin's method, and our own script averages over energy, so counts and shares are approximate.", "A shell's centre is the mean energy of the middle 80% of its filled states, over all its element's atoms, and its marks are the means around their 10% and 90% points. Its count includes its share of the bonds, so a formally empty shell has one too.", "Energies are from the Fermi level, and states are counted down to −12 eV, or −17 for Hg 5d, Ge 4s, Ge 4p, Te 5s, Te 5p and Se 4p. A shell may have gaps between its marks, so its centre is a mean and needn't be a level. Weight in a distant band can pull a mark far out, and the centre too.", "Densities of states are of both spins, and are converged to about 5%, except beside narrow peaks and in dips. Those at the Fermi level are averaged over about 0.1 eV, so beside a steep edge they take in its tail.", "The rest of the states lies in shells that aren't named, such as most elements' outer s, or in no orbital, as between the atoms. Most metals' empty p shells aren't projected on, so their neighbours' counts and shares take in part of that weight.", "These states are calculated without spin–orbit coupling, which would split Hg 5d, Se 4p and Te 5p.", "The remaining notes are on the crystal's structure and ground state.", "r²SCAN+rVV10 puts Cu's and Ag's filled d levels too high, so such a compound's gap is typically 0.6 to 1.1 eV too narrow, and can close."], "caution": "The crystal's structure or ground state is in some doubt; see the notes after the results.", "values": {"filled_shells": {"Ag 4d": {"electrons_per_atom": 9.8, "centre_eV": -3.79, "lower_mark_eV": -4.8, "upper_mark_eV": -2.0}, "Hg 5d": {"electrons_per_atom": 10.0, "centre_eV": -7.11, "lower_mark_eV": -7.3, "upper_mark_eV": -6.3}, "Ge 4s": {"electrons_per_atom": 1.3, "centre_eV": -10.01, "lower_mark_eV": -14.4, "upper_mark_eV": -6.2}, "Ge 4p": {"electrons_per_atom": 2.3, "centre_eV": null, "lower_mark_eV": null, "upper_mark_eV": -2.3}, "Te 5s": {"electrons_per_atom": 1.8, "centre_eV": -11.44, "lower_mark_eV": -11.8, "upper_mark_eV": -6.1}, "Te 5p": {"electrons_per_atom": 4.5, "centre_eV": -2.76, "lower_mark_eV": -5.8, "upper_mark_eV": -0.6}, "Se 4p": {"electrons_per_atom": 4.7, "centre_eV": -3.17, "lower_mark_eV": -6.1, "upper_mark_eV": -0.9}}, "states_at_the_fermi_level_per_eV_per_atom": 0.005, "mean_states_per_eV_per_atom_in_ranges_from_the_fermi_level": {"−1.5 to 0 eV": 0.5, "−0.3 to 0 eV": 0.17, "0 to 0.3 eV": 0.001, "0 to 1.5 eV": 0.13}, "shares_at_the_fermi_level_percent": {"Te 5p": 39, "Se 4p": 39, "Ag 4d": 17, "Hg 5d": 1, "the rest": 3}, "states_at_the_fermi_level_per_eV_per_atom_of_its_element": {"Ag 4d": 0.004, "Hg 5d": 0.0, "Ge 4s": 0.0, "Ge 4p": 0.0, "Te 5s": 0.0, "Te 5p": 0.016, "Se 4p": 0.005}}, "structure": {"cell": {"a": 8.577, "b": 8.35, "c": 7.338, "beta": 124.36}, "sites": [["Ag", "4b", 0, 0.222, 0], ["Hg", "2a", 0.4379, 0, 0.4846], ["Ge", "2a", 0.9497, 0, 0.4817], ["Te", "2a", 0.3162, 0, 0.7622], ["Se", "2a", 0.829, 0, 0.7021], ["Se", "4b", 0.3602, 0.2722, 0.2444]], "relaxed_in": "r²SCAN+rVV10", "starting_structure": "a calculated one from the Open Quantum Materials Database"}, "ground_state": {"method": "r²SCAN+rVV10", "program": "our DFT code", "energy_above_hull_meV_per_atom": 30, "magnetic_order": "none"}, "notes_on_the_results": {"notes": ["Part of Ge 4p lies far down, among the s bands, which pull its lower mark down to −13.5 eV, and can pull its centre too, which comes out at −5.79 eV, so neither is given as a value.", "Within 1.5 eV of the Fermi level the density of states, per eV and atom and averaged over about 0.1 eV, is highest (0.72) at the lower end of that range. Within 1.5 eV of the Fermi level it is lowest (0.002) at +0.10 eV.", "The remaining notes are on the crystal's structure and ground state.", "The crystal's relaxation moved far from the starting structure."]}, "run_times": {"this_property": ["Our DFT code, r²SCAN+rVV10 single point with density of states (8 atoms, 294 k-points, 1,584-point k-mesh for the density of states): 70 s on 16 vCPUs (Intel Xeon)."]}}